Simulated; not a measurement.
{"property": "adsorption energy", "adsorbate": "butanal", "adsorbate_name": "butanal", "adsorbate_formula": "C4H8O", "surface": "bare α-MoO₃(010)", "series": ["Adsorption of aldehydes and ketones on bare α-MoO₃(010), changing the groups on the carbonyl", "Adsorption of butanal on bare oxides, changing the oxide"], "definition": "The energy of the slab with one adsorbate, less those of the relaxed clean slab and the free adsorbate, so that a negative one means binding. It has no zero-point, thermal or spin–orbit term.", "method": "Plane-wave PAW DFT in our DFT code, with a dipole correction and Gaussian smearing of 0.01 eV, extrapolated to none. r²SCAN+rVV10 relaxed the slabs at a cutoff of 570 eV with a shifted 2×2 mesh. rev-vdW-DF2, RPBE-D3, HSE06-D3 and ωB97M-V are self-consistent single points on those structures, at 510 eV (570 for ωB97M-V). D3 is the dftd3 library's, with zero damping for RPBE and Becke–Johnson damping for HSE06. VASP 6.6.1 repeated the main single points at 600 eV, from two starts of the spins and with a free moment. The free adsorbate is in a box, at Γ, relaxed from a conformer that the learned potential OrbMol chose. Our DFT code's cutoffs are the middle of a smooth edge, and its single points have its search for lower electronic states. The slab's runs have no spin, and that with the adsorbate was tested for a magnetic state.", "slab": "The slab was cut from the bulk crystal, with one double layer of octahedra, of which the lower Mo and two in three of their O are held. Its cell has 54 O and 18 Mo, and one adsorbate on one side, which is 0.77 per nm².", "search": "The learned potential PET-MAD with D3 and another learned potential proposed poses from 240 starts and 48 further moves. DFT took a few steps in 10 trials, and went on to relax 4. The search was for the whole molecule, and didn't look for its reactions, whose products may lie much lower. Starts were put in contact, so a barrier may lie between the gas and a structure here.", "known_errors": "Against 25 measured energies of small molecules on bare MgO, TiO₂ and ZnO, r²SCAN+rVV10 passed our check. It missed them by 0.12 eV on average (20% of their mean), always binding too strongly, and changes between like cases by 0.08 eV (23%). The other methods' errors in the energies were 9% in rev-vdW-DF2, 17% in RPBE-D3, 24% in HSE06-D3 and 19% in ωB97M-V. In 76 adsorptions of molecules on silicon and, less often, its oxide and nitride, mostly weak ones, the mean differences from our values corrected to CCSD(T) were 8% (0.05 eV) for r²SCAN+rVV10, 10% for rev-vdW-DF2, 12% for ωB97M-V, 15% for RPBE-D3 and 17% for HSE06-D3. In 70 random cases, two searches that were at least as thorough as this one differed by over 0.05 eV in five (by up to 1.2 eV, or about 50%), and in a sixth only one of them found a minimum with the molecule whole. So a lower structure is missed in a few per cent or more. In 25 cases, 1.3 to 2 times the area moved the energy by 0.02 eV on average (1%), and 0.19 at most. In 27 cases on nine crystalline faces, a slab half as thick again moved it by 0.01 eV on average (1%) and 0.08 at most, but on rutile TiO₂(110) the thickness moved it by up to 0.3 eV (12%).", "notes": ["The face's indices are those of the setting Pbnm. The slab is one sheet, which is too thin for a step that removes Mo."], "adsorption_energy_eV": {"r²SCAN+rVV10": -0.52, "rev-vdW-DF2": -0.38, "RPBE-D3": -0.34, "HSE06-D3": -0.4, "ωB97M-V": -0.5, "r²SCAN+rVV10 in VASP": -0.52}, "agreement": "The 5 functionals agree on the sign. They span 0.18 eV, or 35% of r²SCAN+rVV10's value.", "log10_of_the_desorption_rate_per_s": {"about": "Only an estimate, which takes the binding energy for the barrier. Its prefactor of 1e16 per second is assumed, and could be off by two or three powers of ten. Each 0.1 eV of error in the energy is about another, and r²SCAN+rVV10 mostly binds too strongly, so the true rate is probably higher, and may lie outside the range. A reaction may come first.", "150 °C": {"r²SCAN+rVV10": 10, "range_over_the_functionals": [10, 12]}, "300 °C": {"r²SCAN+rVV10": 11, "range_over_the_functionals": [11, 13]}}, "in_r²SCAN+rVV10": {"geometry": {"about": "A bond here is a distance within 0.4 Å of the sum of two covalent radii, or 0.3 Å with H.", "binding": "No atom of it is within bonding distance of the surface, and it has no ordinary hydrogen bond.", "pair_that_comes_nearest_to_a_bond_ang": {"adsorbate O to surface Mo": 3.18}, "height_of_its_lowest_O_over_the_outermost_O_ang": 0.29, "its_most_changed_bonds_free_and_adsorbed_ang": {"C–C": [[1.518, 1.542], [1.499, 1.488], [1.522, 1.521]]}, "largest_move_in_the_slab_but_for_H_ang": {"O": 0.17}, "shortest_distance_to_its_periodic_images_ang": 7.34}, "parts_of_the_energy_eV": {"straining_the_slab": 0.08, "straining_the_adsorbate": 0.06, "joining_the_two_in_those_shapes": -0.66}, "rVV10's_term_within_the_whole_eV": -0.28, "bader_charges_e": {"net_on_the_adsorbate's_atoms": 0.04}, "dipole_of_the_free_adsorbate_debye": 2.65, "shift_of_the_vacuum_level_on_adsorption_eV": -0.84, "other_relaxed_structures": [{"binding": "Its O is bonded to 1 Mo of the surface; 1 of its C is bonded to 1 O of the surface.", "closest_bonds": ["adsorbate O (which had bonds to 1 C) to surface Mo (which had bonds to 6 O), 1.93 Å", "adsorbate C (which had bonds to 1 C, 1 H and 1 O) to surface O (which had bonds to 1 Mo), 1.41 Å"], "energy_from_the_same_zero_eV": -0.51}], "structure": {"about": "In Å, from the slab's nearest atom, with z along the outward normal.", "cell_ang": [[11.036, 0.0, 0.0], [0.0, 11.71, 0.0], [0.0, 0.0, 27.0]], "adsorbate": ["C -0.83 -1.01 3.79", "C -0.18 -1.90 2.74", "C 1.28 -1.49 2.49", "C 1.85 -2.38 1.44", "O 1.99 -2.07 0.28", "H -1.87 -1.30 3.95", "H -0.83 0.03 3.47", "H -0.31 -1.08 4.74", "H -0.22 -2.95 3.04", "H -0.73 -1.82 1.79", "H 1.85 -1.61 3.41", "H 1.34 -0.45 2.15", "H 2.10 -3.42 1.76"], "nearest_atoms_of_the_slab": ["O 0.00 0.00 0.00", "O 3.95 -4.06 -0.01", "O 3.90 -0.01 0.01", "O 3.85 -2.09 -1.86", "O -0.01 -4.07 -0.02", "O 0.08 -2.09 -1.85", "O 1.96 -0.23 -2.15", "Mo 3.81 -3.82 -1.65", "O 1.96 -4.12 -2.17", "Mo 0.11 -3.83 -1.67", "Mo 3.81 0.08 -1.65", "Mo 0.11 0.08 -1.66", "O -3.54 -0.10 -0.02"]}}, "orbital_levels_from_the_vacuum_eV": {"about": "A thin slab's edges differ from a thick crystal's, and may be those of either face. An empty level within 1.2 eV of the vacuum is left out.", "r²SCAN+rVV10": {"clean_slab_over_the_whole_zone": {"highest_filled": -8.9, "lowest_empty": -6.58}, "free_adsorbate": {"highest_filled": -6.1, "lowest_empty": -1.57}, "clean_slab_on_the_mesh": {"highest_filled": -9.01, "lowest_empty": -6.4}, "with_the_adsorbate_on_the_mesh": {"highest_filled": -6.53, "lowest_empty": -5.56, "shares_of_those_on_the_adsorbate": [0.95, 0.0]}}, "HSE06": {"clean_slab_over_the_whole_zone": {"highest_filled": -9.62, "lowest_empty": -6.35}, "free_adsorbate": {"highest_filled": -7.01}, "clean_slab_on_the_mesh": {"highest_filled": -9.74, "lowest_empty": -6.15}, "with_the_adsorbate_on_the_mesh": {"highest_filled": -7.34, "lowest_empty": -5.33, "shares_of_those_on_the_adsorbate": [0.95, 0.0]}}}, "runs_below": "They are those on the slab with its adsorbate, and any that ran out of memory. The references' had like inputs, and are left out with their warnings. The first steps were stopped after six on purpose, which our DFT code can call a failure.", "run_times": ["relaxations with a learned potential, and not DFT (85 atoms): 28 s on one shared H100.", "search for poses with the learned potential PET-MAD-S 1.6.0 and D3 (85 atoms): 1,243 s on 16 vCPUs (AMD EPYC).", "r²SCAN+rVV10 first steps from several poses in our DFT code, 3 runs (85 atoms): 328 to 2,386 s each on 8 vCPUs (AMD EPYC, Intel Xeon).", "r²SCAN+rVV10 relaxation in our DFT code, 4 runs (85 atoms): 52 to 949 s each on 8 vCPUs (AMD EPYC, Intel Xeon).", "r²SCAN+rVV10 single point in our DFT code, 2 runs (85 atoms): 354 to 790 s each on 8 vCPUs (AMD EPYC).", "rev-vdW-DF2 and RPBE single points in our DFT code (85 atoms): 71 s on 8 vCPUs (AMD EPYC).", "run in our DFT code that needed more memory, 2 runs: 764 to 1,503 s each on 8 vCPUs (AMD EPYC, Intel Xeon).", "HSE06 single point in our DFT code (85 atoms): 599 s on 16 vCPUs (Intel Xeon).", "ωB97M-V single point in our DFT code (85 atoms): 2,720 s on 16 vCPUs (Intel Xeon)."]}